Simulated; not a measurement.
{"formula": "Ba2FeTaO6", "space_group": "Fm-3m", "property": "lattice thermal conductivity", "of": {"temperature_K": 600}, "method": {"name": "the phonons' Boltzmann equation with three-phonon, four-phonon and isotope scattering but none by spins, and wave-like tunnelling between branches, on forces from r²SCAN+U", "program": "The DFT code, phono3py 4.13 and FourPhonon 1.3, with our own scripts for the force constants", "known_error": "In our test of r²SCAN near 300 K on 7 crystals with such strongly damped phonons, it was typically a factor of 1.4 from the measured value, and mostly too low. None of those was a metal or a magnet, or held hydrogen."}, "notes": ["The crystal is taken as perfectly ordered, and any mixing of its elements on one kind of site, as in a solid solution, would usually lower the conductivity, and greatly if their masses differ widely.", "The conductivity is a mean over directions, for the perfect lattice as it is at 0 K, whether or not that survives to this temperature.", "The force constants were fitted to the forces in 26 randomly displaced supercells, with Born charges found by perturbation theory with PBEsol+U, on the crystal as relaxed in that, with a U of 3.5 eV on Fe.", "The strongest bonds set the cubic forces' share, which says little of a loosely held atom.", "The carriers' medians are weighted by the heat that each mode carries, and that of the free path needn't be the product of the other two. These medians follow whichever modes still carry the heat, so more scattering can raise them.", "Branches are counted from the lowest at each wavevector.", "The phonons' mesh has 729 wavevectors, and a listed mode's share of the heat is that of all its equivalent wavevectors together. The modes nearest Γ also stand for the longer waves that the mesh misses, so their shares, and those of the lowest frequencies, depend on the mesh.", "Tunnelling between branches is in the conductivity, and is left out of the shares of the heat and of the medians.", "The heat capacity and the diffusivity too are the vibrations' alone.", "Wavevectors q are in the reciprocal axes of the conventional cell.", "The values leave out spin–orbit coupling.", "The remaining notes are on the crystal's structure and ground state.", "In our tests on oxides, the gap in r²SCAN with a U missed measured ones by 0.5 eV on average, and was about as often too wide as too narrow.", "r²SCAN+U can choose the wrong magnetic order, or give one to a crystal that really has none."], "caution": "Some of these results are doubtful; see the notes after them.", "structure": {"cell": {"a": 8.119}, "sites": [["Ba", "8c", 0.25, 0.25, 0.25], ["Fe", "4a", 0, 0, 0], ["Ta", "4b", 0.5, 0.5, 0.5], ["O", "24e", 0.2538, 0, 0]], "relaxed_in": "r²SCAN+U (U = 2.5 eV on Fe)", "starting_structure": "a calculated one from the Materials Project"}, "values": {"conductivity_W_per_m_K": 3.6, "isotopically_pure_conductivity_W_per_m_K": 3.6, "conductivity_in_100_nm_grains_W_per_m_K": 3.1, "frequency_below_which_heat_is_carried_in_100_nm_grains_cm-1": {"50%": 107, "90%": 337}, "percent_of_heat_by_the_lowest_three_branches_in_100_nm_grains": 49, "lattice_thermal_diffusivity_mm2_per_s": 1.2, "isochoric_heat_capacity_MJ_per_m3_K": 2.93, "heat_carriers": {"median_free_path_nm": 6.1, "median_speed_km_per_s": 2.8, "median_lifetime_ps": 3.1, "percent_of_heat_capacity_that_carries_half_the_heat": 1.7}, "frequency_below_which_heat_is_carried_cm-1": {"50%": 84, "90%": 325}, "percent_of_heat_by_frequency_cm-1": {"0 to 50": 31, "50 to 100": 27, "100 to 150": 11, "150 to 200": 9, "200 to 250": 4, "250 to 300": 5, "300 to 350": 7, "350 to 400": 4, "over 400": 3}, "percent_of_heat_by_branch": {"1": 15, "2": 21, "3": 22, "4": 1, "5": 2, "6": 1, "7 to 30": 38}, "modes_that_carry_the_most_heat": [{"branch": 3, "at": "q = (1/9, 1/9, 1/9)", "equivalent_wavevectors": 8, "frequency_cm-1": 50, "speed_km_per_s": 6.1, "lifetime_ps": 14, "percent_of_heat": 10.4}, {"branch": 1, "at": "q = (2/9, 0, 0)", "equivalent_wavevectors": 6, "frequency_cm-1": 34, "speed_km_per_s": 3.5, "lifetime_ps": 29, "percent_of_heat": 4.9}, {"branch": 2, "at": "q = (2/9, 0, 0)", "equivalent_wavevectors": 6, "frequency_cm-1": 34, "speed_km_per_s": 3.5, "lifetime_ps": 29, "percent_of_heat": 4.9}, {"branch": 2, "at": "q = (2/9, 2/9, 0)", "equivalent_wavevectors": 12, "frequency_cm-1": 47, "speed_km_per_s": 3.2, "lifetime_ps": 15, "percent_of_heat": 3.6}, {"branch": 3, "at": "q = (1/3, 1/9, 1/9)", "equivalent_wavevectors": 24, "frequency_cm-1": 87, "speed_km_per_s": 4.8, "lifetime_ps": 3.5, "percent_of_heat": 3.5}, {"branch": 3, "at": "q = (2/9, 2/9, 0)", "equivalent_wavevectors": 12, "frequency_cm-1": 77, "speed_km_per_s": 5.3, "lifetime_ps": 5.3, "percent_of_heat": 3.4}, {"branch": 2, "at": "q = (1/3, 1/9, 1/9)", "equivalent_wavevectors": 24, "frequency_cm-1": 52, "speed_km_per_s": 2.9, "lifetime_ps": 7.2, "percent_of_heat": 2.6}, {"branch": 2, "at": "q = (1/9, 1/9, 1/9)", "equivalent_wavevectors": 8, "frequency_cm-1": 26, "speed_km_per_s": 3.2, "lifetime_ps": 9.4, "percent_of_heat": 1.9}], "heat_capacity_weighted_anharmonic_linewidth_percent_of_frequency": 4.9, "cubic_forces_at_classical_thermal_displacements_percent_of_harmonic": 21, "four_phonon_percent_of_heat_carrying_phonons_scattering": 12, "tunnelling_percent_of_conductivity": 16}, "ground_state": {"method": "r²SCAN+U", "program": "dft", "energy_above_hull_meV_per_atom": 0, "magnetic_order": "antiferromagnetic"}, "notes_on_the_results": {"notes": ["The forces are those of the antiferromagnetic state that was calculated, at 0 K. Its spins then have less symmetry than the crystal, so the fit averages the force constants over their domains, and misses the harmonic forces by 1.2%. Heat that the spins carry is left out, and so is their scattering of phonons. That scattering would lower the lattice's part, above all where the spins are disordered. In our test at 300 K, MnF₂, MnO and MnTe, and NiO and Fe₂O₃ with a U, came out at 0.7 to 1.4 times their measured conductivities, but Cr₂O₃ at 3.4 times.", "The conductivity would be 12% higher without four-phonon scattering, and unchanged in the relaxation-time approximation.", "Our own correction for the longest sound waves, which phono3py's mesh samples poorly, gives 11% of the conductivity.", "The grains' walls are taken to scatter every phonon. The conductivity in grains includes 0.59 W/(m K) of tunnelling, which was calculated again with the walls' scattering added to the modes' widths.", "Tunnelling isn't calculated again for the mean values without four-phonon scattering and with one isotope of each element, but is held at 0.59 W/(m K).", "By the fitted force constants, the lowest optical mode at Γ is 126 cm⁻¹, with 100% of its kinetic energy on Ba; and the lowest mode of the waves that double the cell, at L, is 86 cm⁻¹, moving the atoms mostly across the wavevector, with 66% of its kinetic energy on Ba and 28% on Ta. A mode can be low because its atoms are heavy, so these shares needn't show which atom is held most loosely.", "At 600 K its phonons are strongly damped. Heat then also shifts their frequencies, which is left out, and can change the value by a third or more.", "A separate calculation of its harmonic spectrum, by frozen waves, found no imaginary mode at its own wavevectors."]}, "run_times": {"this_property": ["Drawing of randomly displaced supercells: 1 s on 4 vCPUs (AMD EPYC).", "r²SCAN+U single point, 30 runs (spin-polarised): from 14 s (60 atoms, 6 k-points) to 56 s (80 atoms, 2×2×2 k-mesh) on 16 vCPUs (AMD EPYC), summing to 16 min.", "PBEsol+U single point, 2 runs (20 atoms, spin-polarised): 12 s (32 k-points) and 34 s (196 k-points) on 4 vCPUs.", "PBEsol+U relaxation (20 atoms, 32 k-points, spin-polarised, 5 steps): 19 s on 4 vCPUs (AMD EPYC).", "PBEsol+U single point with band energies, 2 runs (20 atoms, 196 k-points, spin-polarised): 10 s (bands at 8 k-points) and 16 s (bands at 46 k-points) on 16 vCPUs (AMD EPYC).", "PBEsol+U DFPT permittivity and Born charges with their ground state (20 atoms, 64 k-points, further k-points of its own for the field's response, spin-polarised): 59 s on 16 vCPUs (AMD EPYC).", "phono3py and FourPhonon, phonon Boltzmann transport with three-phonon scattering and randomly sampled four-phonon processes, after a fit of force constants to given forces (10 atoms, 729 three-phonon q-points): 49 s on 16 vCPUs (AMD EPYC).", "Together these used 5.0 vCPU-hours."]}}